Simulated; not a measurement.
{"formula": "PdZn2In", "space_group": "Cmcm", "property": "relaxed structure and formation energy", "method": {"name": "r²SCAN", "program": "dft", "known_error": "On alloys and other crystals with few anions or none in our tests, it missed measured formation enthalpies by 0.05 eV per atom and volumes by 1.5% on average. Its competing phases and elements may have used any of our builds. Put on one zero, their energies agreed within 0.13 meV per atom in nine of ten, but about one magnetic run in fifty ended in another state."}, "notes": ["A learned potential took the relaxation's first steps, and DFT finished it. No distortion of lower symmetry was looked for, except any that an order of spins or orbitals brings, so the crystal may be unstable against one.", "The hull is built from a list of measured and predicted phases of these elements, in the same method. Most of those were relaxed by a learned potential and then loosely by DFT, which in a few left the potential's cell as it was.", "In our tests the cohesive energies of 22 transition metals missed by 0.4 eV per atom on average, and a compound carries its elements' errors in proportion.", "The states at the Fermi level are averaged over about 0.1 eV.", "The formation energy is relative to fcc Pd (ferromagnetic in r²SCAN, unlike the real metal; the moments lower that metal by about 10 meV per Pd atom), hcp Zn and tetragonal In.", "Our list of phases has no other structure of this formula, so none was compared."], "values": {"formation_energy_eV_per_atom": -0.279, "energy_above_hull_meV_per_atom": 105, "cohesive_energy_eV_per_atom": 2.64, "band_gap_eV": 0.0, "states_at_fermi_level_per_eV_per_atom": 0.31, "unenhanced_sommerfeld_coefficient_mJ_per_K2_per_mol_of_atoms": 0.72, "density_g_per_cm3": 8.59, "volume_Å3_per_atom": 17.01, "magnetic_order": "none", "dimensions_of_bonding": 3, "is_polar": false, "nearest_neighbours_Å": {"Pd–Zn": 2.64, "Pd–In": 2.69}, "neighbours": {"Pd": "6 Zn (4 at 2.64 and 2 at 2.65 Å) and 3 In (1 at 2.69 and 2 at 2.72 Å)", "Zn": "3 Pd (2 at 2.64 and 1 at 2.65 Å), 3 Zn at 2.78 Å and 4 In (2 at 3.01 and 2 at 3.08 Å)", "In": "3 Pd (1 at 2.69 and 2 at 2.72 Å), 8 Zn (4 at 3.01 and 4 at 3.08 Å) and 2 In at 3.37 Å"}, "shortest_distances_of_other_pairs_Å": {"Pd–Pd": 3.37}, "lowest_mixture_of_other_formulas": [{"formula": "PdZn3", "space_group": "I4/mmm", "share_of_atoms": 0.457, "formation_energy_eV_per_atom": -0.376, "structure_is_from": "the Materials Project"}, {"formula": "Pd3In7", "space_group": "Im-3m", "share_of_atoms": 0.357, "formation_energy_eV_per_atom": -0.458, "structure_is_from": "the Materials Project"}, {"formula": "Pd2Zn11", "space_group": "I-43m", "share_of_atoms": 0.186, "formation_energy_eV_per_atom": -0.261, "structure_is_by_analogy": true}], "energy_above_that_mixture_meV_per_atom": 105}, "structure": {"cell": {"a": 3.371, "b": 9.67, "c": 8.35}, "sites": [["Pd", "4c", 0, 0.2399, 0.25], ["Zn", "8f", 0, 0.3598, 0.5356], ["In", "4c", 0, 0.9612, 0.25]], "relaxed_in": "r²SCAN", "before_relaxation": {"source": "a calculated one from the Alexandria database", "space_group": "Cmcm", "cell": {"a": 3.842, "b": 9.347, "c": 8.029}, "sites": [["Pd", "4c", 0, 0.2361, 0.25], ["Zn", "8f", 0, 0.3583, 0.5493], ["In", "4c", 0, 0.9469, 0.25]]}}, "notes_on_the_results": {"notes": ["Without a learned potential's first steps, DFT ends in a similar structure, which isn't clearly lower.", "No lower state came from starting with parallel spins."]}, "run_times": {"relaxation_and_ground_state": ["The learned potential PET-MAD, first guess at the structure, which DFT may not use (8 atoms): 13 s on 4 vCPUs (Intel Xeon).", "r²SCAN single point, 10 runs (8 atoms): from 7 s (80 k-points, spin-polarised) to 19 s (600 k-points) on 4 vCPUs (AMD EPYC), summing to 2.0 min.", "r²SCAN relaxation, 4 runs (8 atoms): from 5 s (288 k-points, 5 steps) to 24 s (640 k-points, 10 steps) on 16 vCPUs, summing to 54 s.", "r²SCAN relaxation (8 atoms, 120 k-points, 6 steps): 11 s on 4 vCPUs (AMD EPYC).", "r²SCAN single point with band energies (8 atoms, 324 k-points, bands at 286 k-points): 17 s on 16 vCPUs (AMD EPYC).", "Together these used 29 vCPU-minutes."]}}